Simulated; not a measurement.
{"formula": "BiTiSbO6", "space_group": "P-31c", "property": "electric field gradients and quadrupole couplings", "method": {"name": "r²SCAN", "program": "dft", "known_error": "In our tests on 74 crystals, 83 quadrupole couplings of various elements lay typically 10% from the measured ones, and within 25% four times in five, though small ones can be far off."}, "notes": ["The gradients are for atoms at rest. Vzz is the tensor's principal value of largest size. A coupling is the size of eQVzz/h, for the isotope's tabulated quadrupole moment Q (Stone, IAEA, INDC(NDS)-0833, 2021, and for Bi arXiv:2503.19488). The gradients are calculated with harder PAW data than usual, which can change the gradients at elements other than Bi by about a tenth.", "Spin–orbit coupling is left out, which can move the gradients at and beside Bi and Sb. In our tests it moved some heavy elements' by next to nothing, and Bi's in Bi₂Se₃ by over half.", "The remaining notes are on the crystal's structure and ground state.", "With spin–orbit coupling a gap in r²SCAN is usually too narrow, so it needn't be nearer the real one than the gap without."], "caution": "Some of these results are doubtful; see the notes after them.", "values": {"sites": {"Bi": {"Vzz_1e21_V_per_m2": -7.03, "asymmetry": 0.0, "Vzz_axis": "along c", "isotope": "209Bi", "quadrupole_coupling_size_MHz": 71.7, "highest_NQR_line_MHz": 12.0}, "Ti": {"Vzz_1e21_V_per_m2": 1.77, "asymmetry": 0.0, "isotope": "49Ti", "quadrupole_coupling_size_MHz": 10.6, "highest_NQR_line_MHz": 2.27}, "Sb": {"Vzz_1e21_V_per_m2": 3.18, "asymmetry": 0.0, "isotope": "121Sb", "quadrupole_coupling_size_MHz": 41.8, "highest_NQR_line_MHz": 12.5}, "O": {"Vzz_1e21_V_per_m2": 6.41, "asymmetry": 0.88, "isotope": "17O", "quadrupole_coupling_size_MHz": 3.97, "highest_NQR_line_MHz": 1.07}}}, "structure": {"cell": {"a": 5.231, "c": 9.919}, "sites": [["Bi", "2b", 0, 0, 0], ["Ti", "2c", "1/3", "2/3", 0.25], ["Sb", "2d", "2/3", "1/3", 0.25], ["O", "12i", 0.0023, 0.3715, 0.1413]], "relaxed_in": "r²SCAN", "starting_structure": "a calculated one from the Alexandria database"}, "ground_state": {"method": "r²SCAN", "program": "dft", "energy_above_hull_meV_per_atom": 27, "magnetic_order": "none"}, "notes_on_the_results": {"notes": ["By Löwdin's projections, Bi's p orbital along the axis of Vzz holds 0.49 electrons, and the two across it 0.46 each on average. These counts move charge from anions to cations, so they compare only between sites with like neighbours, and to about 0.03 electron. In our tests an imbalance of under 0.2 electron followed the gradient poorly.", "Where the asymmetry is near 1, Vzz's sign and axis say little.", "The remaining notes are on the crystal's structure and ground state.", "Without spin–orbit coupling, a wide gap in r²SCAN of an oxide of Bi is typically within about 10% of the measured edge of absorption."]}, "run_times": {"this_property": ["r²SCAN single point with electric field gradients (18 atoms, 196 k-points, 800 eV cutoff): 23 s on 4 vCPUs (AMD EPYC).", "r²SCAN single point (18 atoms, 196 k-points): 19 s on 4 vCPUs (AMD EPYC).", "Together these used 2.8 vCPU-minutes."]}}